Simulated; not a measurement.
{"formula": "NaCrSi2O6", "space_group": "C2/c", "property": "relaxed structure and ground state", "method": {"name": "r²SCAN+U (U = 1 eV on Cr)", "program": "dft", "in_general": "The crystal is relaxed with density functional theory in a plane-wave PAW code, using r²SCAN+U, with spin. That is r²SCAN, a meta-GGA functional, with Dudarev's U of 1.4 eV on Ti, 1 eV on V, 1 eV on Cr, 1.7 eV on Mn, 2.5 eV on Fe, 2.3 eV on Co, 2.4 eV on Ni, 2.7 eV on Mo and 3 eV on W. DFT starts from a learned potential's guess (PET-MAD or PET-OMat) where that lies near the starting structure, and from the starting structure too where the guess goes far. A few collinear magnetic orders are tried wherever a moment survives, and the relaxation keeps the starting symmetry unless such an order, or an order of the orbitals, lowers it. All this is at 0 K, for perfectly ordered crystals, without zero-point energy, spin–orbit coupling or long-range dispersion forces. Each U acts on the metal's d orbitals, made orthogonal to its neighbours' orbitals. Shinagawa et al. fitted the values to oxides' enthalpies and cathodes' voltages (2026, arXiv:2611.35542), and we refitted V's and Fe's to measured enthalpies, since theirs act on other orbitals and are too strong on these. With a U the d electrons can settle in several states. So where a magnetic ion's electrons have a choice of orbitals, or a magnet has little or no gap, the DFT code searches for the lowest state within the cell. Where its orbitals have less symmetry than the crystal, the atoms are free to follow. Bonding puts some charge into orbitals that are formally empty, most often under 0.4 of an electron for each orbital and spin, but up to about 0.75 in those that point at the anions around trivalent or tetravalent Mn or Ni. So a d shell's printed occupations add up to more than its ion's count, by about 0.3 for a divalent ion in an oxide, 1 for a trivalent one, 2 for a tetravalent one, and 2 to 4.5 where it is formally empty.", "caveats": ["The reference energies of O₂, F₂, Cl₂ and each metal with a U, and most values of U, were fitted to measured formation enthalpies, which may have included this crystal's."]}, "caution": "Some of these results are doubtful; see the notes after them.", "values": {"volume_Å3_per_atom": 10.51, "density_g_per_cm3": 3.59, "formation_energy_eV_per_atom": -2.832, "band_gap_eV": 3.28, "least_direct_gap_eV": 3.38, "magnetic_order": "ferromagnetic", "net_spin_moment_μB_per_formula_unit": 3.0, "largest_atomic_spin_moment_μB": 2.42}, "structure": {"cell": {"a": 9.593, "b": 8.714, "c": 5.28, "beta": 107.68}, "sites": [["Na", "4e", 0, 0.2006, 0.25], ["Cr", "4e", 0, 0.5924, 0.25], ["Si", "8f", 0.2072, 0.0916, 0.7648], ["O", "8f", 0.114, 0.4201, 0.1375], ["O", "8f", 0.1393, 0.2589, 0.6944], ["O", "8f", 0.1467, 0.0097, 0.9899]], "relaxed_in": "r²SCAN+U (U = 1 eV on Cr)", "starting_structure": "a measured one from the Crystallography Open Database", "before_relaxation": {"space_group": "C2/c", "cell": {"a": 9.572, "b": 8.709, "c": 5.268, "beta": 107.5}, "sites": [["Na", "4e", 0, 0.2001, 0.25], ["Cr", "4e", 0, 0.5923, 0.25], ["Si", "8f", 0.2074, 0.0918, 0.7657], ["O", "8f", 0.1137, 0.4216, 0.1366], ["O", "8f", 0.1395, 0.2589, 0.6967], ["O", "8f", 0.1471, 0.0095, 0.9908]]}}, "measured": ["Measured at an unlisted temperature: a = 9.572 Å, b = 8.709 Å, c = 5.268 Å and β = 107.50° (Origlieri et al., American Mineralogist 88, 1025, 2003; COD 9003044). The relaxed volume is 0.4% larger. In the measured cell, the relaxed fractional coordinates put every atom within 0.02 Å of its measured place."], "notes_on_the_results": {"notes": ["Relaxed NaCrSi₂O₆: space group C2/c, 20 atoms in the primitive cell, 10.51 Å³ per atom, 3.59 g/cm³", "Neighbours: Na has 8 O (6 at 2.37 to 2.42 and 2 at 2.79 Å). Cr has 6 O (2 at 1.95, 2 at 2.01 and 2 at 2.05 Å) [CrO₆ octahedron, angles 81 to 97°]. Si has 4 O (1 at 1.59, 2 at 1.64 and 1 at 1.65 Å) [SiO₄ tetrahedron, angles 106 to 116°]. O1 has 1 Si at 1.64 Å, 2 Cr at 2.01 and 2.05 Å and 1 Na at 2.37 Å. O2 has 1 Si at 1.59 Å, 1 Cr at 1.95 Å (Si–O–Cr 146°) and 1 Na at 2.38 Å. O3 has 2 Si at 1.64 and 1.65 Å (140° apart) and 2 Na at 2.42 and 2.79 Å. The shortest Na–Si distance is 2.99 Å, Si–Si 3.09 Å, Cr–Cr 3.09 Å, Cr–Si 3.18 Å and Na–Cr 3.20 Å.", "Formation energy: −2.832 eV per atom, from bcc Na (space group Im-3m), Cr's fitted energy, Si (space group Fd-3m) and O₂'s fitted energy.", "Magnetism: undecided, since the lowest states are too close to rank with confidence. One has opposed spins and no net moment, and the results here are for another, which is ferromagnetic, with a net moment of 3.00 μB per formula unit (μ₀M = 0.333 T). The moments within atomic spheres, whose radii are about 0.4 of each atom's shortest bond and so grow with it, are Cr 2.42 μB.", "This is the lowest state found from 12 collinear starts. On the structure relaxed from parallel spins, rougher runs with fewer k-points give the states these energies in meV per Cr, by the share of Cr–Cr pairs that are opposed: parallel, 0; none at 3.09 Å and half at 5.46 Å, +0.3; none at 3.09 Å and all at 5.46 Å, +0.6; 1/4 at 3.09 Å and 3/4 at 5.46 Å, +1.0; all at 3.09 Å and all at 5.46 Å, +2.8. With the full k-points, and relaxed only where that promised a gain, the best other state lies 0.3 meV per Cr higher. The gap depends on the order: in r²SCAN+U and on the same k-points, the other state, with opposed spins and no net moment, has a gap that is 0.12 eV wider. In the rougher runs, an opposed order at +1.7 meV per Cr has a gap in r²SCAN+U that is 0.37 eV wider than parallel spins'. The list leaves out further states, from +1.4 up.", "Occupations of the d shells' natural orbitals, out of 1 for each spin, with U = 1 eV on Cr: Cr, majority 0.99, 0.98 × 2, 0.28 × 2 and minority 0.22 × 2, 0.09 × 2, 0.08.", "Band gap (r²SCAN+U): 3.28 eV, indirect, from the zone-boundary point k = (0.5, 0.5, 0) to a point near k = (0.05, 0, −0.45). Both edges belong to the majority spin. The least direct gap within one spin is 3.38 eV, at a point near k = (0.02, 0.01, 0.42). Here k is in the reciprocal axes of the conventional cell."]}, "run_times": {"this_calculation": ["r²SCAN+U single point, 7 runs (20 atoms): from 5 s (32 k-points, light settings) to 8 s (32 k-points, spin-polarised, light settings) on 4 vCPUs (AMD EPYC), summing to 46 s.", "r²SCAN+U single point, 13 runs (spin-polarised): from 6 s (40 atoms, 16 k-points, light settings) to 2.8 min (80 atoms, 60 k-points) on 16 vCPUs, summing to 4.9 min.", "r²SCAN+U relaxation (20 atoms, 45 k-points, spin-polarised, 6 steps): 12 s on 16 vCPUs (AMD EPYC).", "r²SCAN+U single point with band energies, 3 runs (20 atoms, 240 k-points, spin-polarised): from 21 s (bands at 48 k-points) to 53 s (bands at 106 k-points) on 16 vCPUs (Intel Xeon), summing to 1.9 min.", "Together these used 1.9 vCPU-hours."]}}